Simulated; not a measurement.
{"formula": "FeCo2", "space_group": "P4/mmm", "property": "magnetic ground state among collinear orders", "method": {"name": "r²SCAN", "program": "dft", "known_error": "On metals of V to Ni other than oxides and halides in our tests, it told rightly whether a magnet has a net moment or is an antiferromagnet in 82 of 96, made strong magnets' net moments 14% too large on average, and gave moments to 13 of 22 that have no magnetic order. Its competing phases and elements may have used one too. Put on one zero, their energies agreed within 0.13 meV per atom in nine of ten, but about one magnetic run in fifty ended in another state."}, "notes": ["The moments are spins alone, and a site's is that within a sphere whose radius is about 0.4 of its atom's shortest bond.", "A label such as Co1 counts that element's sites, in the structure's order.", "Moments that are too large can reverse the polarisation's sign, as they do in iron.", "r²SCAN puts the magnetic metals Cr, Fe and Co too low in energy beside many of their compounds, so one that has been made can seem unstable, most of all where that element is among its competing phases.", "In our tests r²SCAN made most magnetic metals' net moments too large, a few by over half. A weak moment can be several times too large, and even a large one may not be real."], "caution": "Some of these results are doubtful; see the notes after them.", "structure": {"cell": {"a": 2.822, "c": 8.485}, "sites": [["Fe", "2g", 0, 0, 0.332], ["Co", "1a", 0, 0, 0], ["Co", "1d", 0.5, 0.5, 0.5], ["Co", "2h", 0.5, 0.5, 0.1662]], "relaxed_in": "r²SCAN", "starting_structure": "a calculated one from the Alexandria database"}, "values": {"magnetic_order": "ferromagnetic", "kind_of_order_is_decided_in_this_method": true, "net_moment_μB_per_formula_unit": 6.63, "magnetisation_T": 2.29, "site_moments_μB": {"Fe": 3.02, "Co1": 2.04, "Co2": 1.93, "Co3": 2.0}, "spin_polarisation_at_fermi_level_percent": -63, "list_of_orders": [{"order": "parallel spins", "energy_meV_per_magnetic_atom": 0}, {"order": "spins opposed in all of the Co3–Fe pairs at 2.44 Å and all of the Co1–Fe pairs at 2.81 Å", "energy_meV_per_magnetic_atom": 308}, {"order": "spins opposed in half of the Co3–Fe pairs at 2.44 Å, none of the Co1–Fe pairs at 2.81 Å and none of the Co2–Co3 pairs at 2.83 Å", "energy_meV_per_magnetic_atom": 352}]}, "ground_state": {"method": "r²SCAN", "program": "dft", "energy_above_hull_meV_per_atom": 11}, "notes_on_the_results": {"notes": ["By their coarse meshes of k-points, the list's energies can be several meV off.", "The polarisation is averaged over about 0.1 eV, and is negative since it favours the minority spin.", "This is the lowest state found from 26 collinear starts. The list's distances and energies, per Fe or Co atom, are from rougher runs with fewer k-points, on the structure relaxed from parallel spins. With the two compared states relaxed and with the full k-points, the best other state lies 278 meV per Fe or Co atom higher. The list leaves out further states, from +365 up."]}}